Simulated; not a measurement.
{"formula": "CaIn3Sn2", "space_group": "Cmmm", "property": "Mössbauer parameters", "of": {"nucleus": "119Sn"}, "method": {"name": "r²SCAN", "program": "dft", "known_error": "In our tests its isomer shifts missed 27 measured ones by 0.12 mm/s on average, and its splittings were typically a quarter off, and too large for tin(II)."}, "notes": ["The parameters are for atoms at rest. Velocities are for the γ ray of 23.87 keV. The splitting has the sign of eQVzz, for the excited level's tabulated quadrupole moment Q of −132 mb (Stone, IAEA, INDC(NDS)-0833, 2021).", "The isomer shift is against CaSnO₃ or SnO₂, from the density at the nucleus by a straight line that is fitted to the measured shifts of 27 sites. How well it ranks similar crystals hasn't been tested.", "Spin–orbit coupling is left out, which can move the gradients at and beside In and Sn. In our tests it moved some heavy elements' by next to nothing, and Bi's in Bi₂Se₃ by over half.", "The remaining notes are on the crystal's structure and ground state.", "r²SCAN puts grey tin, the reference for Sn, about 0.1 eV per atom too far below white tin, the metal (against the real difference in Mehl et al., arXiv:2010.07168). So a metal's formation energy can be about 0.1 eV too high for each Sn atom, as our fit to measured intermetallics also finds, with a wide scatter. That changes its energy above the hull only where elemental Sn is a competing phase."], "structure": {"cell": {"a": 5.007, "b": 14.274, "c": 4.481}, "sites": [["Ca", "2a", 0, 0, 0], ["In", "2c", 0.5, 0, 0.5], ["In", "4j", 0, 0.173, 0.5], ["Sn", "4i", 0, 0.3355, 0]], "relaxed_in": "r²SCAN", "starting_structure": "a calculated one from the Alexandria database"}, "values": {"sites": {"Sn": {"isomer_shift_mm_per_s": 2.69, "quadrupole_splitting_mm_per_s": 0.17, "Vzz_1e21_V_per_m2": -2.03, "asymmetry": 0.36, "Vzz_axis": "along a"}}}, "ground_state": {"method": "r²SCAN", "program": "dft", "energy_above_hull_meV_per_atom": 129, "magnetic_order": "none"}, "notes_on_the_results": {"notes": ["At Sn, a coarser mesh of k-points changes the quadrupole splitting by 0.02 mm/s.", "By Löwdin's projections, Sn's valence shell holds 1.54 s and 2.40 p electrons, of which the p orbital along the axis of Vzz holds 0.83 electrons, and the two across it 0.79 each on average. These counts move charge from anions to cations, so they compare only between sites with like neighbours, and to about 0.03 electron. In our tests an imbalance of under 0.2 electron followed the gradient poorly. In a few test crystals an s electron was worth about +3.6 mm/s of shift, and a p electron −0.4."]}, "run_times": {"this_property": ["r²SCAN single point with electric field gradients (6 atoms, 2,304 k-points): 13 s on 16 vCPUs (AMD EPYC).", "r²SCAN single point with electric field gradients (6 atoms, 1,188 k-points): 52 s on 4 vCPUs (Intel Xeon).", "r²SCAN single point (6 atoms, 576 k-points): 23 s on 4 vCPUs (AMD EPYC).", "Together these used 8.5 vCPU-minutes."]}}